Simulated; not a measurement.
{"formula": "Ge2Sb2Te5", "space_group": "P-3m1", "property": "core-level shift in X-ray photoemission", "of": {"line": "Ge 3d", "reference": "germanium, in space group 227"}, "method": {"name": "r²SCAN without spin–orbit coupling, with a core electron lifted to the Fermi level on one atom in a supercell of 81 atoms, and the valence electrons relaxed (ΔSCF). Our own script subtracts the reference crystal's result", "program": "VASP 6.6.1, with our DFT code and pydefect 0.10.1 for a charged supercell's images", "known_error": "In our tests on 43 lines of metals it missed the measured shifts by 0.3 eV on average, and Pd's and Pt's in intermetallics were about 0.6 too high."}, "notes": ["The reference is counted from its valence band's top, so the shift is higher than it would be from its Fermi level, by up to its gap. The reference's hole is corrected for its periodic images, and that is subtracted with it.", "A positive shift is a higher binding energy than the reference's. The initial-state part is from the level's depth in the ground state, and the screening part is positive where the hole is screened less well than in the reference. Satellites, vibrations and surfaces are left out.", "The level's depth is from the crystal's own cell, and the screening part from two runs of the supercell with the same settings, with the hole and without. There the hole's atom is a species of its own, and the others may have softer PAW files.", "The reference was calculated at its measured structure."], "caution": "The crystal's structure or ground state is in some doubt; see the notes after the results.", "structure": {"cell": {"a": 4.212, "c": 17.706}, "sites": [["Ge", "2c", 0, 0, 0.3343], ["Sb", "2d", "1/3", "2/3", 0.1138], ["Te", "1a", 0, 0, 0], ["Te", "2d", "1/3", "2/3", 0.4136], ["Te", "2d", "1/3", "2/3", 0.7878]], "relaxed_in": "r²SCAN+rVV10", "starting_structure": "a calculated one from the Materials Project"}, "values": {"binding_energy_from_the_fermi_level_eV": 29.95, "binding_energy_shift_eV": 0.59, "initial_state_part_eV": 0.61, "screening_part_eV": -0.02, "counted_from": "the Fermi level", "reference_counted_from": "the valence band's top"}, "ground_state": {"method": "r²SCAN+rVV10", "program": "our DFT code", "energy_above_hull_meV_per_atom": 29, "magnetic_order": "none"}, "notes_on_the_results": {"notes": ["The remaining notes are on the crystal's structure and ground state.", "Another structure of this formula, one from the Materials Project in space group P-3m1 too but with its atoms arranged differently, lies 6 meV per atom below the crystal.", "The ground state's bands, in r²SCAN+rVV10, touch or overlap only slightly, and that functional can close a real gap.", "Spin–orbit coupling takes the ground state's density of states at the Fermi level from 0.06 to 0.03 per eV per atom."]}, "run_times": {"this_property": ["Our DFT code, r²SCAN DFPT permittivity and Born charges with their ground state (2 atoms, 9×9×9 k-mesh, 9×9×9 k-mesh for the density and further k-points of its own for the field's response): 6 s on 4 vCPUs (AMD EPYC).", "pydefect, image-charge correction: 3 s on 4 vCPUs (AMD EPYC).", "Its runs, timed or not, include those on its reference."]}}